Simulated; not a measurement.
{"formula": "Ba3SnI8", "space_group": "C222", "property": "electric field gradients and quadrupole couplings", "method": {"name": "r²SCAN+rVV10", "program": "dft", "known_error": "In our tests on 74 crystals, 83 quadrupole couplings of various elements lay typically 10% from the measured ones, and within 25% four times in five, though small ones can be far off."}, "notes": ["The gradients are for atoms at rest. Vzz is the tensor's principal value of largest size. A coupling is the size of eQVzz/h, for the isotope's tabulated quadrupole moment Q (Stone, IAEA, INDC(NDS)-0833, 2021). A site's number counts its element's sites in the structure's order.", "Spin–orbit coupling is left out, which can move the gradients at and beside Sn and I. In our tests it moved some heavy elements' by next to nothing, and Bi's in Bi₂Se₃ by over half.", "The remaining notes are on the crystal's structure and ground state.", "The gap of a halide in r²SCAN+rVV10 is typically 25 to 35% too narrow, by our tests.", "With spin–orbit coupling a gap in r²SCAN+rVV10 is usually too narrow, so it needn't be nearer the real one than the gap without."], "caution": "Some of these results are doubtful; see the notes after them.", "values": {"sites": {"Ba1": {"Vzz_1e21_V_per_m2": 3.33, "asymmetry": 0.51, "isotope": "137Ba", "quadrupole_coupling_size_MHz": 19.0, "highest_NQR_line_MHz": 9.9}, "Ba2": {"Vzz_1e21_V_per_m2": 1.54, "asymmetry": 0.72, "isotope": "137Ba", "quadrupole_coupling_size_MHz": 8.79, "highest_NQR_line_MHz": 4.76}, "Sn": {"Vzz_1e21_V_per_m2": -0.73, "asymmetry": 0.05}, "I1": {"Vzz_1e21_V_per_m2": -11.9, "asymmetry": 0.65, "Vzz_axis": "at 90° to its shortest bond (to Ba)", "isotope": "127I", "quadrupole_coupling_size_MHz": 198, "highest_NQR_line_MHz": 55.5}, "I2": {"Vzz_1e21_V_per_m2": -19.2, "asymmetry": 0.82, "Vzz_axis": "at 90° to its shortest bond (to Sn)", "isotope": "127I", "quadrupole_coupling_size_MHz": 319, "highest_NQR_line_MHz": 87.0}, "I3": {"Vzz_1e21_V_per_m2": 15.9, "asymmetry": 0.15, "Vzz_axis": "towards a neighbouring Sn", "isotope": "127I", "quadrupole_coupling_size_MHz": 264, "highest_NQR_line_MHz": 78.9}}}, "structure": {"cell": {"a": 9.441, "b": 13.67, "c": 9.75}, "sites": [["Ba", "2a", 0, 0, 0], ["Ba", "4k", 0.25, 0.25, 0.7462], ["Sn", "2d", 0, 0, 0.5], ["I", "4g", 0, 0.251, 0], ["I", "4h", 0, 0.233, 0.5], ["I", "8l", 0.2402, -0.0012, 0.7331]], "relaxed_in": "r²SCAN+rVV10", "starting_structure": "a calculated one from the Alexandria database"}, "ground_state": {"method": "r²SCAN+rVV10", "program": "dft", "energy_above_hull_meV_per_atom": 111, "magnetic_order": "none"}, "notes_on_the_results": {"notes": ["By Löwdin's projections, I1's p orbital along the axis of Vzz holds 1.87 electrons, and the two across it 1.77 each on average; I2's p orbital along the axis of Vzz holds 1.89 electrons, and the two across it 1.72 each on average; I3's p orbital along the axis of Vzz holds 1.70 electrons, and the two across it 1.82 each on average. These counts move charge from anions to cations, so they compare only between sites with like neighbours, and to about 0.03 electron. In our tests an imbalance of under 0.2 electron followed the gradient poorly.", "Where the asymmetry is near 1, Vzz's sign and axis say little."]}, "run_times": {"this_property": ["r²SCAN+rVV10 single point with electric field gradients (12 atoms, 60 k-points): 61 s on 4 vCPUs (Intel Xeon).", "r²SCAN+rVV10 single point (12 atoms, 60 k-points): 99 s on 4 vCPUs (Intel Xeon).", "Together these used 11 vCPU-minutes."]}}